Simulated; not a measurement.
{"formula": "Na3CeAc2S6", "space_group": "C2/m", "property": "relaxed structure and formation energy", "method": {"name": "r²SCAN+rVV10", "program": "dft", "known_error": "On compounds with a large volume per atom in our tests, it missed measured formation enthalpies by 0.06 eV per atom and volumes by 1.7% on average."}, "notes": ["A learned potential took the relaxation's first steps, and DFT finished it. No distortion of lower symmetry was looked for, except any that an order of spins or orbitals brings, so the crystal may be unstable against one.", "The values with spin–orbit coupling rest on a further run, with no atom moved and the spins started along c. All the others leave it out.", "The hull is built from a list of measured and predicted phases of these elements, in the same method. Most of those were relaxed by a learned potential and then loosely by DFT, which in a few left the potential's cell as it was.", "A label such as Na1 counts that element's sites, in the structure's order.", "The formation energy is relative to bcc Na, fcc Ce, fcc Ac and orthorhombic S₈.", "Our list of phases has no other structure of this formula, so none was compared.", "r²SCAN leaves the 4f electron of trivalent Ce at the Fermi level, which can make an insulator a metal. A partly filled 4f shell has several states in r²SCAN, and a calculation can end in one that is up to 0.1 eV per atom above the lowest.", "Actinium has no stable isotope, so this crystal is radioactive.", "r²SCAN+rVV10 can choose the wrong magnetic order, or give one to a crystal that really has none.", "The moment on Ce is the spin alone, without the orbital moment, which opposes the spin and is usually larger."], "caution": "Some of these results are doubtful; see the notes after them.", "structure": {"cell": {"a": 7.417, "b": 12.852, "c": 7.026, "beta": 110.57}, "sites": [["Na", "2a", 0, 0, 0], ["Na", "4g", 0, 0.3361, 0], ["Ce", "2d", 0, 0.5, 0.5], ["Ac", "4h", 0, 0.1669, 0.5], ["S", "4i", 0.2571, 0, 0.7403], ["S", "8j", 0.2426, 0.3385, 0.7437]], "relaxed_in": "r²SCAN+rVV10", "before_relaxation": {"source": "a calculated one from the Alexandria database", "space_group": "C2/m", "cell": {"a": 7.446, "b": 12.903, "c": 7.136, "beta": 110.33}, "sites": [["Na", "2a", 0, 0, 0], ["Na", "4g", 0, 0.3369, 0], ["Ce", "2d", 0, 0.5, 0.5], ["Ac", "4h", 0, 0.167, 0.5], ["S", "4i", 0.256, 0, 0.7352], ["S", "8j", 0.2406, 0.3389, 0.7385]]}}, "values": {"formation_energy_eV_per_atom": -2.091, "energy_above_hull_meV_per_atom": 8, "cohesive_energy_eV_per_atom": 4.91, "band_gap_eV": 1.01, "gap_is_direct": true, "least_direct_gap_eV": 1.01, "density_g_per_cm3": 4.53, "volume_Å3_per_atom": 26.13, "magnetic_order": "ferromagnetic", "kind_of_order_is_decided_in_this_method": false, "net_moment_μB_per_formula_unit": 1.0, "formation_energy_with_spin_orbit_eV_per_atom": -2.09, "band_gap_with_spin_orbit_eV": 0.97, "dimensions_of_bonding": 3, "is_polar": false, "nearest_neighbours_Å": {"Ce–S": 2.87, "Na–S": 2.95, "Ac–S": 2.97}, "neighbours": {"Na1": "6 S (4 at 2.96 and 2 at 3.07 Å) [NaS₆ octahedron]", "Na2": "6 S (2 at 2.95, 2 at 2.96 and 2 at 3.08 Å) [NaS₆ octahedron]", "Ce": "6 S (2 at 2.87 and 4 at 2.88 Å) [CeS₆ octahedron]", "Ac": "6 S (2 at 2.97 and 4 at 2.98 Å) [AcS₆ octahedron, angles 84 to 94°]", "S1": "1 Ce at 2.87 Å, 3 Na (2 at 2.95 and 1 at 3.07 Å) and 2 Ac at 2.97 Å", "S2": "1 Ce at 2.88 Å, 3 Na (2 at 2.96 and 1 at 3.08 Å) and 2 Ac at 2.98 Å"}, "lowest_mixture_of_other_formulas": [{"formula": "NaAcS2", "space_group": "I4_1/amd", "share_of_atoms": 0.667, "formation_energy_eV_per_atom": -2.11, "structure_is_by_analogy": true}, {"formula": "NaCeS2", "space_group": "R-3m", "share_of_atoms": 0.333, "formation_energy_eV_per_atom": -2.076, "structure_is_from": "the Materials Project"}], "energy_above_that_mixture_meV_per_atom": 8}, "notes_on_the_results": {"notes": ["Through its 6 S, each Na shares edges with 6 Na, 2 Ce and 4 Ac, and corners with 2 Ce and 4 Ac. Through its 6 S, Ce shares edges with 6 Na and 6 Ac, and corners with 6 Na. Through its 6 S, Ac shares edges with 6 Na, 3 Ce and 3 Ac, and corners with 6 Na.", "The magnetic order is undecided, since the lowest states are too close to rank with confidence. The spins lie 7.0 Å or more apart and hardly couple, so they would be paramagnetic at all but the lowest temperatures.", "The band gap is direct, at the zone-boundary point k = (0, 1, 0). Both edges of the gap belong to the majority spin. The valence bands are as high at Γ, to within 0.01 eV. Here k is in the reciprocal axes of the conventional cell.", "Beside the open 4f shell of trivalent Ce, the gap in r²SCAN+rVV10 usually opens at the 4f levels, and one of this size was typically a third of HSE06's in our tests."]}, "run_times": {"relaxation_and_ground_state": ["The learned potential PET-MAD, first guess at the structure, which DFT may not use (12 atoms): 13 s on 4 vCPUs (AMD EPYC).", "r²SCAN+rVV10 single point, 6 runs (12 atoms): from 33 s (36 k-points, light settings) to 1.9 min (36 k-points, spin-polarised) on 4 vCPUs (Intel Xeon), summing to 6.9 min.", "r²SCAN+rVV10 single point, 8 runs (spin-polarised): from 17 s (24 atoms, 18 k-points, light settings) to 1.8 min (24 atoms, 60 k-points) on 16 vCPUs, summing to 4.7 min.", "r²SCAN+rVV10 relaxation (12 atoms, 4×4×4 k-mesh, spin-polarised, 7 steps): 2.8 min on 16 vCPUs (Intel Xeon).", "r²SCAN+rVV10 single point with band energies, 3 runs (12 atoms, spin-polarised): from 28 s (120 k-points, bands at 28 k-points) to 87 s (120 k-points, bands at 79 k-points) on 16 vCPUs, summing to 2.8 min.", "r²SCAN+rVV10+SOC single point with band energies (12 atoms, 3×3×3 k-mesh, bands at 16 k-points): 2.9 min on 16 vCPUs (Intel Xeon).", "Together these used 4.0 vCPU-hours."]}}